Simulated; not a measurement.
{"formula": "Hf4ZnGa3", "space_group": "Pmm2", "property": "Bader charges", "method": {"name": "r²SCAN, with Bader's analysis of the density", "program": "our DFT code", "known_error": "In our tests on over 100 crystals, our DFT code's and VASP's mean charges of an element differed by 0.01 e in the median, and by about 0.3 e at most, in perchlorates, where our DFT code's match a calculation with all the electrons."}, "notes": ["Sites are numbered by element in the order of the structure's list, and are given only where an element's atoms differ by 0.05 e or more.", "A Bader charge is not an oxidation state: in a salt it's usually smaller, and in an alloy it also counts how the atoms share the space.", "Our own script averages the atoms' charges, and gives any maximum of the density on a bond between two like atoms of a non-metal or metalloid to those atoms.", "Electrons between the atoms, as in an electride, count as an atom's unless the density has a maximum there.", "The values leave out spin–orbit coupling."], "structure": {"cell": {"a": 3.756, "b": 3.897, "c": 10.077}, "sites": [["Hf", "1a", 0, 0, 0], ["Hf", "1b", 0, 0.5, 0.5007], ["Hf", "1c", 0.5, 0, 0.2882], ["Hf", "1d", 0.5, 0.5, 0.7877], ["Zn", "1a", 0, 0, 0.7244], ["Ga", "1b", 0, 0.5, 0.2258], ["Ga", "1c", 0.5, 0, 0.5643], ["Ga", "1d", 0.5, 0.5, 0.0631]], "relaxed_in": "r²SCAN", "starting_structure": "a calculated one from the Alexandria database"}, "values": {"mean_charges_e": {"Hf": 1.38, "Zn": -1.31, "Ga": -1.4}, "charges_of_unlike_sites_e": {"Ga1": -1.38, "Ga2": -1.45, "Ga3": -1.39}, "mean_basin_volumes_Å3": {"Hf": 16.2, "Zn": 19.7, "Ga": 21.0}}, "ground_state": {"method": "r²SCAN", "program": "our DFT code", "energy_above_hull_meV_per_atom": 26, "magnetic_order": "none"}, "run_times": {"this_property": ["Our DFT code, r²SCAN single point with Bader charges (8 atoms, 616 k-points): 79 s on 4 vCPUs (AMD EPYC)."]}}